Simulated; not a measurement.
{"step": "CH3CH(CH2)NCHCNC(CH2)CH2* → CH3CH(CH)NCHCNC(CH2)CH2* + H*", "face": "Ni(111)", "about": "Part of a network of reactions for the thermal atomic layer deposition of Ni on itself. The slab was cut from the crystal at rev-vdW-DF2's lattice (a = 3.497 Å), and is 6.1 Å thick, with its lowest 50% of atoms held. It's a magnet in rev-vdW-DF2, with up to 0.7 μB on an atom, and the learned potentials that proposed its structures take no spin. In rev-vdW-DF2's tests of this slab with Cl, CO and an adatom, a finer k-mesh than the energies' moved an energy of adsorption by up to 0.01 eV (0.8%), a wider cell (where the site was the same) by 0.007 eV (0.4%), and more held layers by 0.01 eV (0.6%), where the percentages are of those energies' mean size. r²SCAN+rVV10 makes the clean slab a stronger magnet than rev-vdW-DF2 does (0.81 μB an atom against 0.65), and can stand apart on it: counted from CH₄ and H₂, it puts a C atom 0.48 eV higher, against at most 0.13 on the pure metals without spin.", "method": "Plane-wave PAW DFT in our DFT code. rev-vdW-DF2 made the structures and vibrations, from starts that learned potentials proposed, and r²SCAN+rVV10, optB88-vdW and RPBE are single points on those structures. optB88-vdW is close kin to rev-vdW-DF2, so their agreement shows little, and RPBE has no dispersion, so it binds large fragments too weakly. A star marks what is adsorbed. Each fragment is alone in its cell on a clean face, where a film that grows is crowded and rough. Energies are electronic, with no zero-point energy unless they say so. The slab is Ni100, with its lowest 50 atoms held, in a cell of 1.32 nm² by 22.5 Å, with a dipole correction. Its k-mesh is 2×2 shifted for structures and 2×2 shifted for energies, which are extrapolated from a Gaussian smearing of 0.2 eV. Each energy had a search for lower electronic states. rev-vdW-DF2's also tested for a magnet, and the other methods have spin only where it found one. Wavenumbers are with the slab held still, so by the reduced mass the stretch of a bond to one of its atoms is too low, by up to about half where that atom is much the lighter. Reactants and products are each at their lowest found, and apart, from runs that aren't among those timed here. Atoms count as bonded within 1.22 times the sum of their covalent radii plus 0.1 Å, and hollows of different stacking aren't told apart.", "search": "The learned potential PET-MAD began 18 scans and 40 guesses with the bonds half made, and refined the lowest, which it also tried at 24 other places. Another learned potential climbed from 32 copies of the lowest tops. DFT tried 3 of the lowest paths, and a lower one may exist. Moves between sites and conformers are taken to be faster than the step. One calculator jumped between all these structures, which is the likely cause of any warning on its trajectory's energy.", "known_errors": ["Against 15 barriers of small molecules on Ru, Rh, Ir and NiAl, derived from measurements (three are those of functionals that match molecular beams, one of them RPBE), the mean absolute error was 0.41 eV (46% of the mean size) in rev-vdW-DF2, 0.50 (55%) in r²SCAN+rVV10, 0.35 (39%) in optB88-vdW and 0.16 (18%) in RPBE. On average rev-vdW-DF2 put the 7 from the gas 0.56 eV (77%) too low, the 5 splittings on the surface 0.29 eV (31%) too low and the 3 recombinations 0.28 eV (22%) too high. In rev-vdW-DF2, 29 differences between them of over 0.2 eV (0.87 on average) were 58% off, and 86% had the right sign. So rev-vdW-DF2 missed our pass mark (0.2 eV and 25%, with differences under 50% off and 85% right in sign). RPBE met it. Trends between faces are barely tested. No measured case had a halogen, a precursor or a large ligand, or was on Mo or a silicide.", "A random 162 steps were searched again on PET-MAD alone, about three times as hard and from another seed. In rev-vdW-DF2 its top was over 0.1 eV lower (about 14% of a typical barrier) in 24, and that much higher in 11. Only 10 of the lower ones were converged saddles that lead to the products, and those were at most 0.5 eV lower.", "As a test of the program alone, VASP made r²SCAN+rVV10 single points on the same structures for 1099 steps of smaller fragments without spin. Its barriers differed from our DFT code's by a mean 0.004 eV (0.6% of their mean size), and by at most 0.03."], "outcome": "The top is a saddle that was converged on DFT's forces, with a negative curvature along its mode. DFT relaxations from its two sides gave the structures before and after it. Those could stop at 0.05 eV/Å, so either may be a shelf and no true minimum.", "top_above_the_reactants_eV": {"rev-vdW-DF2": 0.42, "r²SCAN+rVV10": 0.44, "optB88-vdW": 0.5, "RPBE": 0.5, "range": "0.08 eV, 17% of their mean size (0.08 eV without RPBE)"}, "reaction_energy_eV": {"rev-vdW-DF2": -0.18, "r²SCAN+rVV10": -0.12, "optB88-vdW": -0.11, "RPBE": -0.08, "range": "0.10 eV, 82% of their mean size (0.07 eV without RPBE)", "signs": "agree"}, "rates": {"about": "By transition-state theory, at kT/h over the highest in free energy of the top and the two sides, with no tunnelling, diffusion or count of equivalent paths. Where two fragments meet, a constant is per site, and is to be multiplied by both coverages. The adsorbate's atoms vibrate harmonically on a rigid slab, with imaginary modes and those under 50 cm⁻¹ raised to that, which understates the entropy of what is loosely bound.", "°C": [200, 300, 400], "forward": {"rev-vdW-DF2_zero_point_change_to_the_top_eV": -0.14, "rev-vdW-DF2_prefactor_over_the_top_at_300_°C_per_s": "1.1e+13", "log10_rate_constant_per_s": {"rev-vdW-DF2": [9.9, 10.5, 11.0], "r²SCAN+rVV10": [9.8, 10.4, 10.9], "optB88-vdW": [9.0, 9.8, 10.4], "RPBE": [9.1, 9.8, 10.4], "range": [0.9, 0.7, 0.6], "range_without_RPBE": [0.9, 0.7, 0.6]}}, "backward": {"rev-vdW-DF2_zero_point_change_to_the_top_eV": -0.01, "rev-vdW-DF2_prefactor_over_the_top_at_300_°C_per_s": "1.2e+13", "log10_rate_constant_per_s": {"rev-vdW-DF2": [6.7, 7.9, 8.7], "r²SCAN+rVV10": [7.2, 8.3, 9.0], "optB88-vdW": [6.6, 7.8, 8.6], "RPBE": [6.9, 8.0, 8.8], "range": [0.6, 0.5, 0.4], "range_without_RPBE": [0.6, 0.5, 0.4]}}}, "in_rev-vdW-DF2": {"apart": {"CH3CH(CH2)NCHCNC(CH2)CH2*": "C to 1 Ni (×4); N to 1 Ni; C to 3 Ni; N to 2 Ni; C to 2 Ni", "CH3CH(CH)NCHCNC(CH2)CH2*": "C to 3 Ni (×2); N to 1 Ni (×2); C to 1 Ni (×4)", "H*": "H to 3 Ni"}, "along_the_path": {"before": {"eV_against_the_top_on_the_structures_mesh": -0.43, "parting_C15–H16_Å": 1.14, "bonded": "C to 1 Ni (×4); N to 1 Ni; C to 3 Ni (×2); N to 2 Ni; H to 1 Ni"}, "top": {"eV_against_the_top_on_the_structures_mesh": 0.0, "parting_C15–H16_Å": 1.68, "bonded": "C to 1 Ni (×4); N to 1 Ni (×2); C to 3 Ni (×2); H to 1 Ni"}, "after": {"eV_against_the_top_on_the_structures_mesh": -0.59, "parting_C15–H16_Å": 2.66, "bonded": "C to 1 Ni (×4); N to 1 Ni (×2); C to 3 Ni (×2); H to 3 Ni"}}, "at_the_top": {"bonds_to_the_slab_Å": {"C1–Ni(s)": [2.0], "C4–Ni(s)": [2.24], "C5–Ni(s)": [1.98], "N8–Ni(s)": [1.98], "C9–Ni(s)": [1.89, 2.15, 2.21], "C10–Ni(s)": [2.11], "N12–Ni(s)": [1.91], "C15–Ni(s)": [1.92, 2.02, 2.15], "H16–Ni(s)": [1.5]}, "own_bonds_Å": {"C1–C4": 1.44, "C4–C5": 1.46, "C4–N8": 1.39, "N8–C9": 1.38, "C9–C10": 1.44, "C10–N12": 1.35, "N12–C13": 1.48, "C13–C15": 1.53, "C13–C18": 1.53}, "bader_charge_e": -1.24, "bader_charges_e": {"C1": -0.14, "C4": 0.35, "C5": -0.13, "N8": -1.05, "C9": 0.16, "C10": 0.4, "N12": -1.05, "C13": 0.34, "C15": -0.36, "C18": 0.02}, "work_function_eV": {"clean": 5.34, "with_it": 4.35}, "d_band_centre_of_the_bonded_atoms_when_clean_eV": -1.46, "moment_of_the_cell_μB": {"clean": 64.57, "with_it": 61.23}, "largest_move_of_a_slab_atom_Å": 0.13, "wavenumbers_cm-1": "842i 84 90 106 140 183 206 233 276 303 323 330 337 353 398 411 421 459 466 498 535 555 593 629 666 716 817 844 858 877 880 915 926 966 977 1000 1025 1076 1100 1148 1192 1235 1242 1265 1284 1302 1343 1370 1404 1412 1427 1436 1840 2810 2878 2941 2979 2993 3003 3015 3021 3056 3081", "structure_Å": "C1 0.00 0.00 2.07; H2 0.89 -0.55 2.40; H3 -0.94 -0.40 2.47; C4 0.10 1.44 2.01; C5 -1.08 2.29 2.08; H6 -0.89 3.29 2.49; H7 -1.97 1.80 2.52; N8 1.32 2.09 1.96; C9 2.46 1.47 1.49; C10 3.71 1.87 2.08; H11 3.72 2.56 2.94; N12 4.86 1.31 1.66; C13 6.10 1.59 2.43; H14 6.01 2.59 2.90; C15 7.28 1.65 1.46; H16 7.92 0.09 1.46; H17 8.16 2.03 2.02; C18 6.26 0.54 3.53; H19 5.42 0.59 4.23; H20 7.20 0.71 4.08; H21 6.29 -0.47 3.08; Ni(s) -0.07 0.29 0.09; Ni(s) -1.30 2.51 0.13; Ni(s) 1.20 2.58 0.05; Ni(s) 2.43 0.30 0.01; Ni(s) 3.68 2.56 0.09; Ni(s) 4.91 0.28 0.05; Ni(s) 7.41 0.33 0.06; Ni(s) 6.20 2.54 0.01; Ni(s) 8.62 2.55 0.03"}}, "notes": ["Whatever has over nine atoms other than H is in a wider cell than the rest. Each energy is taken against its own cell's clean slab."], "doubts": ["Some of these results are doubtful; see the notes after them."], "notes_on_the_results": {"doubts": ["CH3CH(CH2)NCHCNC(CH2)CH2* changes the cell's moment by -3.2 μB in rev-vdW-DF2, but by -1.1 in r²SCAN+rVV10, so their magnetic states may differ.", "CH3CH(CH)NCHCNC(CH2)CH2* changes the cell's moment by -3.9 μB in rev-vdW-DF2, but by -0.5 in r²SCAN+rVV10, so their magnetic states may differ.", "The top changes the cell's moment by -3.3 μB in rev-vdW-DF2, but by -1.3 in r²SCAN+rVV10, so their magnetic states may differ."]}, "run_times": ["a search for a fragment's poses with the learned potential PET-MAD (121 atoms): 1,146 s on 16 vCPUs (AMD EPYC).", "a search for a step's saddles with the learned potential PET-MAD (121 atoms): 673 s on 16 vCPUs (AMD EPYC).", "rev-vdW-DF2 search for a saddle and its ends in our DFT code, with the learned potential PET-MAD choosing the steps (121 atoms): 3,183 s on 16 vCPUs (AMD EPYC).", "rev-vdW-DF2 relaxation of a slab in our DFT code (100 atoms): 535 s on 16 vCPUs (Intel Xeon).", "rev-vdW-DF2 single point on a slab in our DFT code, with a search for lower electronic states, 3 runs (100 to 121 atoms): 277 to 334 s each on 16 vCPUs (AMD EPYC, Intel Xeon).", "r²SCAN+rVV10 single point on a slab in our DFT code, with a search for lower electronic states, 2 runs (100 to 121 atoms): 543 to 1,226 s each on 16 vCPUs (AMD EPYC, Intel Xeon).", "optB88-vdW single point on a slab in our DFT code, with a search for lower electronic states, 2 runs (100 to 121 atoms): 272 to 298 s each on 16 vCPUs (AMD EPYC).", "RPBE single point on a slab in our DFT code, with a search for lower electronic states, 2 runs (100 to 121 atoms): 229 to 323 s each on 16 vCPUs (AMD EPYC).", "searches for saddles and their ends with a learned potential, and not DFT (121 atoms): 18 s on one shared H100.", "rev-vdW-DF2 force constants of an adsorbate by finite differences in our DFT code, 4 runs (121 atoms): 1,415 to 3,477 s each on 16 vCPUs (AMD EPYC, Intel Xeon)."]}